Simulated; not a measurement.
{"formula": "Sc2O2S", "space_group": "P6_3/mmc", "property": "point defect", "of": {"defect": "interstitial H"}, "method": {"name": "HSE06 supercell at one k-point, with the atoms held where r²SCAN left them after a search in PBEsol, and corrected for its size", "program": "VASP 6.6.1, with our DFT code for the band gap and the permittivities, and pydefect 0.10.1 for the correction", "known_error": "Hydrogen's levels were 0.09 eV from measured ones on average in eight semiconductors, though in wide gaps it came out deep where a shallow state is also seen."}, "notes": ["Charges from +1 to −1 were calculated, in a supercell of 90 atoms whose images lie 10.6 Å apart. There, at one mean-value k-point, away from Γ, VASP relaxed eleven defect structures with PBEsol, and then, with r²SCAN, the best at each charge that the defect held. A relaxation stops, often at its first step in the second functional, once it is predicted to gain under 4 meV more in the first or 8 meV in the second, and that gain is counted. One that runs out of steps may have up to 50 meV left. The size correction (after Kumagai and Oba) uses a static permittivity of 15.2 to 19.6 by axis.", "Only its likeliest places were calculated, so a lower one may have been missed. Only the nearest neighbours are listed, so longer bonds may be left out.", "The remaining notes are on the crystal's structure and ground state.", "The gap in r²SCAN is typically 20 to 30% too narrow, by our tests."], "caution": "Some of these results are doubtful; see the notes after them.", "values": {"host_band_gap_eV": 3.18, "stable_charges": [1, -1], "transition_levels": [{"charges": "+1/-1", "above_valence_band_eV": 1.85, "below_conduction_band_eV": 1.33}]}, "structure": {"cell": {"a": 3.528, "c": 12.543}, "sites": [["Sc", "4f", "1/3", "2/3", 0.1065], ["O", "4f", "1/3", "2/3", 0.5652], ["S", "2b", 0, 0, 0.25]], "relaxed_in": "r²SCAN", "starting_structure": "a measured one from the Crystallography Open Database"}, "ground_state": {"method": "r²SCAN", "program": "our DFT code", "energy_above_hull_meV_per_atom": 0, "magnetic_order": "none"}, "notes_on_the_results": {"notes": ["VASP then ran HSE06 on three of the defect's structures and on the perfect cell, with the atoms held. Those are the states that were stable in r²SCAN or might become so, and the hybrid hasn't tested any other charge. The valence-band top is the perfect cell's highest level, moved by r²SCAN's step from its k-point to the true top, and the gap of 3.2 eV is HSE06's by our DFT code.", "As the Fermi level rises through the gap, the defect's charge goes from +1 to −1. (+1/−1) lies 1.85 eV above the valence-band top and 1.33 eV below the conduction-band bottom. It takes more than one electron at once (negative U), and there the charge 0 lies 1.26 eV higher.", "Counting from the valence-band top, the study from r²SCAN's energies, in the same gap, has (+1/−1) at 1.69 eV.", "At a charge of +1, it has 1 O at 0.99 Å. At a charge of −1, it has 3 Sc at 2.03 Å and 3 O at 2.21 Å.", "HSE06 often makes so wide a gap too narrow, by a few tenths of an eV or, in the widest, by over 2 eV, so levels may lie further from one edge or both than is given, and one just inside the true gap may be missed."]}, "run_times": {"this_property": ["Our DFT code, r²SCAN single point (10 atoms, 98 k-points): 7 s on 4 vCPUs (AMD EPYC).", "Our DFT code, HSE06 single point with band energies (10 atoms, 98 k-points, bands at 1 k-point): 37 s on 16 vCPUs (AMD EPYC).", "Our DFT code, r²SCAN single point with band energies (10 atoms, 192 k-points, bands at 4 k-points): 7 s on 4 vCPUs (AMD EPYC).", "Our DFT code, r²SCAN DFPT Γ-point phonons, permittivity and Born charges with their ground state (10 atoms, 98 k-points, further k-points of its own for the field's response): 21 s on 16 vCPUs (AMD EPYC).", "pydefect, finite-size charge corrections, 19 runs: 2 to 3 s each on 4 vCPUs, summing to 39 s.", "Its runs, timed or not, include those on the perfect crystal, and the semilocal search for the defect's structures."]}}